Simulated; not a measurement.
{"formula": "CaO", "space_group": "Fm-3m", "property": "point defect", "of": {"defect": "interstitial O"}, "method": {"name": "r²SCAN supercell at one k-point, searched from several starting structures in PBEsol, corrected for its size, and set against HSE06's band edges", "program": "VASP 6.6.1, with our DFT code for the band edges and the permittivity, and pydefect 0.10.1 for the correction", "known_error": "This sort of defect wasn't checked systematically, but donors' levels deeper than 0.1 eV were 0.4 eV from measured ones on average, and anion vacancies' 0.6 eV; formation energies were 0.5 eV off for Schottky and Frenkel pairs, nearly all in halides, and a like calculation of neutral oxygen vacancies was 0.8 eV off."}, "notes": ["The remaining notes are on the crystal's structure and ground state.", "The gap in r²SCAN is typically 20 to 30% too narrow, by our tests."], "structure": {"cell": {"a": 4.795}, "sites": [["Ca", "4a", 0, 0, 0], ["O", "4b", 0.5, 0.5, 0.5]], "relaxed_in": "r²SCAN", "starting_structure": "a measured one from the Crystallography Open Database"}, "values": {"host_band_gap_eV": 5.31, "stable_charges": [1, 0, -2], "transition_levels": [{"charges": "+1/0", "above_valence_band_eV": 0.5, "below_conduction_band_eV": 4.81}, {"charges": "0/-2", "above_valence_band_eV": 3.45, "below_conduction_band_eV": 1.86}], "formation_energy_with_fermi_level_at_valence_band_top_eV": {"+1": 2.03, "0": 2.53, "-1": 6.32, "-2": 9.44}, "formation_energy_with_fermi_level_in_mid_gap_eV": 2.53, "growth_for_these_energies": {"favours_the_defect": "most", "chemical_potentials_from_elements_at_0_K_eV": {"O": -1.1}, "in_equilibrium_with": ["O₂ gas at 1000 K and 1 bar"]}, "opposite_growth": {"chemical_potentials_from_elements_at_0_K_eV": {"O": -6.44}, "in_equilibrium_with": ["elemental Ca"], "adds_to_formation_energy_eV": 5.34}, "unpaired_electrons": {"+1": 1, "0": 0, "-2": 0}, "capture_of_a_carrier": {"charge_before": -2, "captures": "hole", "zero_phonon_line_eV": 3.12, "relaxation_energy_eV": 1.23, "mean_phonon_energy_meV": 39, "huang_rhys_factor": 31.9, "classical_barrier_to_nonradiative_capture_eV": 0.72, "emission_peak_if_radiative_eV": 1.88, "emission_width_at_300_K_eV": 0.65}}, "ground_state": {"method": "r²SCAN", "program": "our DFT code", "energy_above_hull_meV_per_atom": 0, "magnetic_order": "none"}, "notes_on_the_results": {"notes": ["Charges from +2 to −2 were calculated, in a supercell of 54 atoms whose images lie 10.2 Å apart. There, at one mean-value k-point, away from Γ, VASP relaxed 14 defect structures with PBEsol, and then, with r²SCAN, the best at each charge that the defect held. A relaxation stops, often at its first step in the second functional, once it is predicted to gain under 4 meV more in the first or 8 meV in the second, and that gain is counted. One that runs out of steps may have up to 50 meV left. The size correction (after Kumagai and Oba) uses a static permittivity of 14.0.", "Aligned by the mean electrostatic potential, HSE06's valence-band top lies 0.72 eV below r²SCAN's, and its conduction-band bottom 0.40 eV above r²SCAN's, whose gap is 4.19 eV with the supercell's settings. Unless it is said below, a deep level stays put while those edges move, so its depth changes by that edge's shift.", "The level (0/−2) takes more than one electron at once (negative U), and there the charge −1 lies 0.34 eV higher.", "At a charge of −2, it has 4 Ca at 2.07 Å and 4 O at 2.47 Å. At a charge of 0, it has 1 O at 1.46 Å, and one O atom has moved 0.7 Å away from it. At a charge of +1, with one unpaired electron and 68% of the atoms' spin on four O, it has 1 O at 1.41 Å.", "From its element at 0 K, whatever else that would form, it costs 1.10 eV less.", "At a charge of −2 the defect can capture a hole from the valence-band top, which frees 3.12 eV. The atoms then move, by 3.6 amu^½ Å in mass-weighted distance, and give 1.23 eV to phonons, so the emission peaks at 1.88 eV. Of that relaxation, 0.50 eV is the correction for the cell's size, mostly for the ions' polarisation beyond it. The motion and its forces are only those within the cell. By the forces that set off that motion, the phonons' mean energy is 39 meV, and so the Huang–Rhys factor is 32. That makes the band 0.51 eV wide at half its height in the cold, and 0.65 eV at 300 K. The two states' parabolas cross 0.72 eV up, which is the classical barrier to capture without light. Any error in HSE06's gap passes into these energies. This capture is at the level (−1/−2), 3.12 eV above the valence-band top and 2.20 eV below the conduction-band bottom. That isn't among the levels above, since the state at a charge of −1 misses being stable by 0.34 eV where it comes nearest. In that state, with one unpaired electron and 55% of the atoms' spin on one O, it has 4 Ca at 2.07 to 2.30 Å and 2 O at 2.17 to 2.21 Å. Stiff modes rule the phonons' mean energy, so the Huang–Rhys factor is a lower bound. The hole is taken from its band's edge, though by this method it first traps itself in this crystal, by 0.18 eV, which would lower the zero-phonon line by as much. In our tests in GaN, this method's emission peaks were 0.15 to 0.9 eV too low.", "O₂ is taken as no richer than at 1000 K and 1 bar, and all else is at 0 K. With the Fermi level less than 0.59 eV below the conduction-band bottom its energy is below zero, so it would form until it had pushed the Fermi level back.", "The level (+1/0) lies inside r²SCAN's own valence band, and would leave the gap if it moved with that edge to HSE06's. Each charge's spin was chosen in PBEsol, at a k-point that splits degenerate levels, so a higher one may be the true one. Only the nearest neighbours are listed, so longer bonds may be left out. HSE06 often makes so wide a gap too narrow, by a few tenths of an eV or, in the widest, by over 2 eV, so levels may lie further from one edge or both than is given, and one just inside the true gap may be missed. The edges' error also passes into the formation energies of charged states, and of those with a shallow or localised carrier."]}, "run_times": {"this_property": ["Our DFT code, r²SCAN single point (2 atoms, 7×7×7 k-mesh): 4 s on 4 vCPUs (Intel Xeon).", "Our DFT code, HSE06 single point (2 atoms, 6×6×6 k-mesh): 2 s on 16 vCPUs (Intel Xeon).", "Our DFT code, r²SCAN single point with band energies (2 atoms, 9×9×9 k-mesh, bands at 4 k-points): 4 s on 4 vCPUs (Intel Xeon).", "Our DFT code, r²SCAN DFPT Γ-point phonons, permittivity and Born charges with their ground state (2 atoms, 7×7×7 k-mesh, 7×7×7 k-mesh for the density and further k-points of its own for the field's response): 7 s on 4 vCPUs (Intel Xeon).", "pydefect, finite-size charge corrections, 16 runs: 2 to 3 s each on 4 vCPUs, summing to 43 s.", "Its runs, timed or not, include those on the perfect crystal, and any on an element, but not those behind its hull of competing phases."]}}